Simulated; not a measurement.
{"formula": "SrNi2(AsO4)2", "space_group": "R-3", "property": "refractive index and optical absorption", "method": {"name": "r²SCAN+U by independent particles, moved to HSE06's gap, without excitons, local fields, phonons or spin–orbit coupling", "program": "dft", "known_error": "We have no test on magnets, and in our tests on 54 other crystals with direct gaps over 1.2 eV, it missed the refractive index measured below the gap by 3% on average."}, "notes": ["In a magnet one shift for all transitions is crude, and those within an ion's own shell, which colour many such crystals, are missing.", "The onsets share the error of HSE06's gap. In our tests on 44 magnetic insulators of 3d metals, HSE06 missed the measured gap, mostly an edge of absorption, by 0.7 eV on average, and was usually too wide.", "The remaining notes are on the crystal's structure and ground state.", "In our tests on oxides of divalent Mn or Ni, the gap in r²SCAN with a U was mostly too narrow, by up to 1.8 eV.", "r²SCAN+U can choose the wrong magnetic order, or give one to a crystal that really has none."], "caution": "Some of these results are doubtful; see the notes after them.", "values": {"refractive_index_at_long_wavelengths": 1.85, "electronic_permittivity": 3.41, "refractive_index_at_589_nm": 1.88, "refractive_index_at_589_nm_by_polarisation": {"across c": 1.88, "along c": 1.86}, "birefringence_at_long_wavelengths": 0.015, "birefringence_at_589_nm": 0.017, "abbe_number": 43, "onset_of_direct_absorption_at_1_per_μm_eV": 5.42, "onset_above_band_gap_eV": 0.6, "onset_of_direct_absorption_at_10_per_μm_eV": 5.61, "direct_absorption_at_589_nm_per_μm": 0, "efficiency_of_an_ideal_solar_cell_0.5_μm_thick_by_direct_absorption_percent": 0.0}, "structure": {"cell": {"a": 4.938, "c": 22.306}, "sites": [["Sr", "3a", 0, 0, 0], ["Ni", "6c", 0, 0, 0.17], ["As", "6c", 0, 0, 0.4216], ["O", "6c", 0, 0, 0.3474], ["O", "18f", 0.0113, 0.3308, 0.1123]], "relaxed_in": "r²SCAN+U (U = 2.4 eV on Ni)", "starting_structure": "a calculated one from the Open Quantum Materials Database"}, "ground_state": {"method": "r²SCAN+U", "program": "dft", "energy_above_hull_meV_per_atom": 5, "magnetic_order": "antiferromagnetic"}, "notes_on_the_results": {"notes": ["Every transition is moved up by 1.11 eV, which makes the least direct gap 4.82 eV, as in HSE06. That is also its band gap.", "The transition across r²SCAN+U's least direct gap is weak: its Kane energy 2|p|²/m is 0.01 eV, as a mean over polarisations (0.02 across c and 0.00 along c). The first transition at that point whose mean Kane energy is 1 eV or more lies 1.03 eV higher.", "Direct absorption that is under 1 per μm, but can still matter in a thick piece, begins at the least direct gap of 4.82 eV.", "Some polarisation reaches 1 per μm at 5.38 eV, and at 5.51 eV all of them do, a spread of 0.13 eV. By axis, it is first reached at 5.41 eV across c and 5.49 eV along c.", "Up to 12 eV, the mean ε₂, smoothed, has peaks of 2.8 at 7.2 eV, 2.7 at 7.7 eV and 3.4 at 9.7 eV.", "The order of its spins splits polarisations that the given structure makes alike, so the spread of the onsets is unsure, and the birefringence may owe something to that order."]}, "run_times": {"this_property": ["HSE06 single point with band energies (26 atoms, 16 k-points, bands at 3 k-points, spin-polarised): 6.0 min on 16 vCPUs (AMD EPYC).", "r²SCAN+U single point with independent-particle optics, 2 runs (26 atoms, 128 k-points, spin-polarised): 99 s (1 k-point for the optics, 73 empty bands) and 61 min (101 empty bands) on 16 vCPUs (AMD EPYC).", "Together these used 18 vCPU-hours."]}}